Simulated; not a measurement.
{"formula": "PbMg(BO3)2", "space_group": "R-3", "property": "spin–orbit splittings at the band edges", "method": {"name": "r²SCAN with spin–orbit coupling", "program": "dft", "known_error": "In our tests on 11 semiconductors with no atom heavier than tellurium, r²SCAN's split-off energies were typically 5% under the measured ones (in Carrier and Wei, arXiv:cond-mat/0403409), while its gaps are usually too narrow, and its spin splittings have had only one test against measurement (Sakano et al., arXiv:1205.3005)."}, "notes": ["The bands, and so the gap, were made self-consistent with spin–orbit coupling, with no atom moved.", "The crystal has an inversion, which with time reversal keeps every level twofold, so no band's spins are split.", "Coordinates of k are in the reciprocal axes of the conventional cell.", "The remaining notes are on the crystal's structure and ground state.", "The gap in r²SCAN is typically 20 to 30% too narrow, by our tests."], "structure": {"cell": {"a": 4.799, "c": 15.261}, "sites": [["Pb", "3a", 0, 0, 0], ["Mg", "3b", 0, 0, 0.5], ["B", "6c", 0, 0, 0.2494], ["O", "18f", 0.0134, 0.2932, 0.249]], "relaxed_in": "r²SCAN", "starting_structure": "a calculated one, made by putting other elements into a structure from the Materials Project or the Crystallography Open Database and relaxing it with the learned potential PET-OMat"}, "values": {"r²SCAN_gap_without_the_coupling_eV": 2.51, "r²SCAN_gap_with_the_coupling_eV": 2.53, "valence_top_at": "near k = (0.19, 0.36, 0.02)", "conduction_bottom_at": "Γ", "valence_spin_splitting_meV": 0, "valence_spin_splitting_coefficient_α_eV_Å": 0, "conduction_spin_splitting_meV": 0, "conduction_spin_splitting_coefficient_α_eV_Å": 0}, "ground_state": {"method": "r²SCAN", "program": "dft", "energy_above_hull_meV_per_atom": 0, "magnetic_order": "none"}, "notes_on_the_results": {"notes": ["Without the coupling, neither edge is a threefold level that lies clear of the other bands, so no split-off energy is given."]}, "run_times": {"this_property": ["r²SCAN+SOC single point with band energies (10 atoms, 100 k-points, with a search for the band edges over many further k-points): 6 s on 16 vCPUs (AMD EPYC)."]}}